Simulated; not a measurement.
{"formula": "Sr3ErRhO6", "space_group": "R-3c", "property": "lattice thermal conductivity", "of": {"temperature_K": 300}, "method": {"name": "the phonons' Boltzmann equation with three-phonon, four-phonon and isotope scattering, and wave-like tunnelling between branches, on forces from r²SCAN", "program": "Our DFT code, phono3py 4.13 and FourPhonon 1.3, with our own scripts for the force constants", "known_error": "In our test of r²SCAN near 300 K on 44 crystals that are bonded in three dimensions, it lay typically 13% above single crystals' measured values and 50% above polycrystals', and one in ten was off by a factor of 2."}, "notes": ["The crystal is taken as perfectly ordered, and any mixing of its elements on one kind of site, as in a solid solution, would usually lower the conductivity, and greatly if their masses differ widely.", "The conductivity is a mean over directions, for the perfect lattice as it is at 0 K, whether or not that survives to this temperature.", "The force constants were fitted to the forces in 64 randomly displaced supercells, with Born charges found by perturbation theory in our DFT code with r²SCAN.", "The strongest bonds set the cubic forces' share, which says little of a loosely held atom.", "The carriers' medians are weighted by the heat that each mode carries, and that of the free path needn't be the product of the other two. These medians follow whichever modes still carry the heat, so more scattering can raise them.", "Branches are counted from the lowest at each wavevector.", "The phonons' mesh has 375 wavevectors, and a listed mode's share of the heat is that of all its equivalent wavevectors together. The modes nearest Γ also stand for the longer waves that the mesh misses, so their shares, and those of the lowest frequencies, depend on the mesh.", "Tunnelling between branches is in the conductivity, and is left out of the shares of the heat and of the medians.", "The 4f levels of Er, which scatter phonons and hold heat in a real crystal, are left out.", "Wavevectors q are in the reciprocal axes of the conventional cell.", "Our tests of these vibrations against measurement had no crystal with a partly filled 4f shell in the core.", "The remaining notes are on the crystal's structure and ground state.", "Er is calculated as trivalent, with its 4f electrons held in the core, so their moment and levels are left out. Its PAW file is pslibrary's, regenerated with an added f projector that was set by agreement with VASP.", "The gap in r²SCAN is usually too narrow, but the 4f levels that are left out, above all Pr's and Tb's, can really lie inside a wide gap, and make the real one narrower still."], "values": {"conductivity_W_per_m_K": 5.5, "conductivity_by_axis_W_per_m_K": {"a": 4.4, "b": 4.4, "c": 7.8}, "isotopically_pure_conductivity_W_per_m_K": 5.5, "conductivity_in_100_nm_grains_W_per_m_K": 3.9, "conductivity_by_axis_within_one_100_nm_grain_W_per_m_K": {"a": 3.1, "b": 3.1, "c": 5.5}, "frequency_below_which_heat_is_carried_in_100_nm_grains_cm-1": {"50%": 81, "90%": 198}, "percent_of_heat_by_the_lowest_three_branches_in_100_nm_grains": 60, "lattice_thermal_diffusivity_mm2_per_s": 2.3, "isochoric_heat_capacity_MJ_per_m3_K": 2.44, "heat_carriers": {"median_free_path_nm": 30, "median_speed_km_per_s": 2.9, "median_lifetime_ps": 8.5, "percent_of_heat_capacity_that_carries_half_the_heat": 0.94}, "frequency_below_which_heat_is_carried_cm-1": {"50%": 66, "90%": 163}, "percent_of_heat_by_frequency_cm-1": {"0 to 25": 9, "25 to 50": 28, "50 to 75": 20, "75 to 100": 20, "100 to 125": 6, "125 to 150": 5, "150 to 175": 3, "175 to 200": 2, "200 to 225": 1, "225 to 250": 1, "over 250": 4}, "percent_of_heat_by_branch": {"1": 20, "2": 24, "3": 27, "4": 6, "5": 4, "6": 1, "7 to 66": 19}, "modes_that_carry_the_most_heat": [{"branch": 3, "at": "q = (1/5, 0, 0)", "equivalent_wavevectors": 6, "frequency_cm-1": 42, "speed_km_per_s": 5.2, "lifetime_ps": 25, "percent_of_heat": 5.5}, {"branch": 3, "at": "q = (0, 0, 1/5)", "equivalent_wavevectors": 2, "frequency_cm-1": 37, "speed_km_per_s": 6.2, "lifetime_ps": 61, "percent_of_heat": 4.9}, {"branch": 1, "at": "q = (1/5, 0, 0)", "equivalent_wavevectors": 6, "frequency_cm-1": 23, "speed_km_per_s": 2.9, "lifetime_ps": 43, "percent_of_heat": 3.1}, {"branch": 2, "at": "q = (1/5, 0, 0)", "equivalent_wavevectors": 6, "frequency_cm-1": 25, "speed_km_per_s": 3.1, "lifetime_ps": 37, "percent_of_heat": 2.9}, {"branch": 2, "at": "q = (0, 1/5, 1/5)", "equivalent_wavevectors": 6, "frequency_cm-1": 33, "speed_km_per_s": 3.3, "lifetime_ps": 38, "percent_of_heat": 2.8}, {"branch": 3, "at": "q = (0, 1/5, 1/5)", "equivalent_wavevectors": 6, "frequency_cm-1": 53, "speed_km_per_s": 5.3, "lifetime_ps": 14, "percent_of_heat": 2.6}, {"branch": 2, "at": "q = (1/5, 0, 1/5)", "equivalent_wavevectors": 6, "frequency_cm-1": 32, "speed_km_per_s": 3.3, "lifetime_ps": 36, "percent_of_heat": 2.5}, {"branch": 3, "at": "q = (1/5, 0, 1/5)", "equivalent_wavevectors": 6, "frequency_cm-1": 56, "speed_km_per_s": 5.4, "lifetime_ps": 13, "percent_of_heat": 2.5}], "heat_capacity_weighted_anharmonic_linewidth_percent_of_frequency": 1.7, "cubic_forces_at_classical_thermal_displacements_percent_of_harmonic": 14, "four_phonon_percent_of_heat_carrying_phonons_scattering": 5, "tunnelling_percent_of_conductivity": 7}, "structure": {"cell": {"a": 9.762, "c": 11.264}, "sites": [["Sr", "18e", 0.3694, 0, 0.25], ["Er", "6a", 0, 0, 0.25], ["Rh", "6b", 0, 0, 0], ["O", "36f", 0.022, 0.1778, 0.3863]], "relaxed_in": "r²SCAN", "starting_structure": "a calculated one from the Materials Project"}, "ground_state": {"method": "r²SCAN", "program": "our DFT code", "energy_above_hull_meV_per_atom": 0, "magnetic_order_without_4f_moments": "none"}, "notes_on_the_results": {"notes": ["The conductivity would be 5% higher without four-phonon scattering, and unchanged in the relaxation-time approximation.", "Our own correction for the longest sound waves, which phono3py's mesh samples poorly, gives 12% of the conductivity.", "The grains' walls are taken to scatter every phonon. The conductivity in grains includes 0.41 W/(m K) of tunnelling, which was calculated again with the walls' scattering added to the modes' widths. The values by axis within one grain include tunnelling.", "Tunnelling isn't calculated again for the mean values without four-phonon scattering and with one isotope of each element, but is held at 0.41 W/(m K).", "By the fitted force constants, the lowest optical mode at Γ is 96 cm⁻¹, moving the atoms mostly perpendicular to c, with 63% of its kinetic energy on Er and 29% on Sr; and the lowest mode of the waves that double the cell, at q = (1/2, 0, 1/2), is 66 cm⁻¹, moving the atoms mostly perpendicular to c, with 39% of its kinetic energy on Sr, 36% on Er, 14% on O and 11% on Rh. A mode can be low because its atoms are heavy, so these shares needn't show which atom is held most loosely.", "A separate calculation of its harmonic spectrum, by frozen waves, found no imaginary mode at its own wavevectors."]}, "run_times": {"this_property": ["Drawing of randomly displaced supercells: 2 s on 4 vCPUs (AMD EPYC).", "Our DFT code, r²SCAN single point, 56 runs: from 11 s (66 atoms, 2×2×2 k-mesh) to 39 s (110 atoms, 2×2×2 k-mesh) on 16 vCPUs, summing to 17 min.", "Our DFT code, r²SCAN single point, 12 runs (66 atoms, 4 k-points): 20 to 32 s each on 4 vCPUs (AMD EPYC), summing to 5.3 min.", "Our DFT code, r²SCAN DFPT permittivity and Born charges with their ground state (22 atoms, 54 k-points, 96-point k-mesh for the field's response in a reduced basis): 2.7 min on 16 vCPUs (AMD EPYC).", "phono3py and FourPhonon, phonon Boltzmann transport with three-phonon scattering and randomly sampled four-phonon processes, after a fit of force constants to given forces (22 atoms, 375 three-phonon q-points): 4.5 min on 16 vCPUs (Intel Xeon).", "Together these used 6.8 vCPU-hours."]}}